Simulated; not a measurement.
{"formula": "Sr3EuRhO6", "space_group": "R-3c", "property": "magnetic ordering temperature, exchange couplings and magnons", "method": {"name": "r²SCAN+U (U = 5.4 eV on Eu) linear response, with a classical Monte Carlo", "program": "The DFT code and UppASD 6.0.2", "known_error": "Our tests had too few crystals with such spins to give its error."}, "notes": ["These values belong to the calculated collinear order, which may well not be the real one, and another order would have others.", "The spins are turned slightly, with all the electrons free to relax, and the energy is mapped on E = −Σ J e·e over pairs of unit vectors, so a positive J favours parallel spins.", "The response is on a k-mesh of 54 points, with 232 empty bands and a smearing of 0.05 eV.", "The Curie–Weiss temperature is much rougher than an ordering temperature, and can have the wrong sign where couplings compete.", "With the same couplings, quantum spins S would have mean-field and Curie–Weiss temperatures (S + 1)/S times as large as these classical ones.", "The model leaves out the spins' dipolar energy, which matters where they order at a few kelvin.", "With a U the couplings and magnons may still be too strong. Classical spins order too low, which can hide that in the temperature.", "The remaining notes are on the crystal's structure and ground state.", "r²SCAN puts Eu's filled 4f levels too high, which narrows the gap of a compound of divalent Eu or closes it, and its volume can be 5% too small. It also binds trivalent Eu too weakly, by about 0.6 eV for each Eu atom beyond its usual error, in our test against measurement.", "Beside the open 4f shell of trivalent Ce, Eu or Yb, the gap in r²SCAN usually opens at the 4f levels, and was 4 to 8 times too narrow in our tests on five oxides.", "r²SCAN can choose the wrong magnetic order, or give one to a crystal that really has none."], "caution": "Some of these results are doubtful; see the notes after them.", "structure": {"cell": {"a": 9.801, "c": 11.447}, "sites": [["Sr", "18e", 0.3695, 0, 0.25], ["Eu", "6a", 0, 0, 0.25], ["Rh", "6b", 0, 0, 0], ["O", "36f", 0.0247, 0.1819, 0.392]], "relaxed_in": "r²SCAN", "starting_structure": "a calculated one from the Materials Project"}, "values": {"neel_temperature_K": null}, "ground_state": {"method": "r²SCAN", "program": "dft", "energy_above_hull_meV_per_atom": 0, "magnetic_order": "antiferromagnetic"}, "notes_on_the_results": {"notes": ["None of the figures below is given as a value, since its Eu has the moment of the trivalent ion, whose real orbital moment cancels its spin, so that the real crystal may lack the model's spins on Eu.", "In this calculation it is an insulator. Its spins are Eu 6.00 μB, with what they induce around them.", "The chief couplings in meV, each with the first atom's number of such neighbours and how their spins lie: Eu–Eu −0.24 (2 at 5.72 Å, opposed), +0.01 (6 at 5.97 Å, opposed).", "All of one atom's couplings add up to: Eu +0.39 meV. In such a sum each counts as positive where it favours this order. The model fades them out between 7 and 14 Å, and each sum is of the faded ones, though the chief couplings are given whole. In the model, parallel spins lie 0.39 meV per spin above this order, with the structure held.", "Cooled in UppASD, the model ends in a spiral or canted state, 0.06 meV per spin below this order. That gain is 23.7% of the cooled state's energy. In that state the Eu–Eu pairs at 5.97 Å that are opposed in this order have a mean cosine of +0.50, and the Eu–Eu pairs at 6.82 Å that are parallel in this order have a mean cosine of −0.50.", "In a classical Monte Carlo (UppASD) the cooled state orders at 0.60 K, against 2.0 K in mean field. That state isn't the collinear order that was calculated. Couplings from small turns may not hold so far from the calculated order, so they suggest only that turning some spins would lower it. The Curie–Weiss temperature is −1.5 K.", "In our tests this response put near neighbours' couplings up to about 4 meV too far in favour of the order that it started from. With couplings as weak as these, that can decide whether the order is stable, and raise its temperature and its magnons' energies and speeds.", "The remaining notes are on the crystal's structure and ground state.", "Its Eu has a moment of about 6 μB, which marks it as trivalent, or nearly so. The real trivalent ion has no moment in its ground state, since its orbital moment, which is left out here, cancels its spin. r²SCAN also puts its one empty majority-spin 4f level at or just above the Fermi level, which closes any real gap or makes it far too narrow."]}, "run_times": {"this_property": ["r²SCAN+U single point (22 atoms, 54 k-points, spin-polarised, light settings): 33 s on 4 vCPUs (AMD EPYC).", "r²SCAN+U single point with exchange couplings (22 atoms, 54 k-points, spin-polarised): 6.0 min on 16 vCPUs (Intel Xeon).", "UppASD, classical Heisenberg Monte Carlo temperature scan with the model's ground state (2 spins and 64 couplings per cell, supercells of some thousands of spins): 24 s on 16 vCPUs (AMD EPYC).", "Together these used 1.7 vCPU-hours."]}}